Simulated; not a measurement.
{"formula": "NbVO4", "space_group": "C2/c", "property": "electric field gradients and quadrupole couplings", "method": {"name": "r²SCAN+U (U = 1 eV on V)", "program": "dft", "known_error": "In our tests on 74 crystals, none a known magnet or with a U, 83 quadrupole couplings lay typically 10% from the measured ones, but small ones can be far off, and in four salts with nearly degenerate d orbitals Fe's Mössbauer splittings were mostly 1.6 to 3 times too large."}, "notes": ["The gradients are for atoms at rest. Vzz is the tensor's principal value of largest size. A coupling is the size of eQVzz/h, for the isotope's tabulated quadrupole moment Q (Stone, IAEA, INDC(NDS)-0833, 2021). A site's number counts its element's sites in the structure's order.", "The gradients are those of the magnetic state, whose order, uneven filling of the orbitals or slight distortion can give a site a gradient or an asymmetry that the structure's symmetry forbids. Where it makes a site's atoms differ, the largest is given. An NQR line leaves out the hyperfine field of that order, which would split it.", "The remaining notes are on the crystal's structure and ground state.", "In our tests on oxides, the gap in r²SCAN with a U missed measured ones by 0.5 eV on average, and was about as often too wide as too narrow.", "r²SCAN+U can choose the wrong magnetic order, or give one to a crystal that really has none."], "caution": "The crystal's structure or ground state is in some doubt; see the notes after the results.", "structure": {"cell": {"a": 6.596, "b": 10.305, "c": 4.872, "beta": 132.5}, "sites": [["Nb", "4e", 0, 0.1314, 0.25], ["V", "4e", 0, 0.5975, 0.25], ["O", "8f", 0.199, 0.2905, 0.6786], ["O", "8f", 0.2384, 0.0357, 0.7364]], "relaxed_in": "r²SCAN+U (U = 1 eV on V)", "starting_structure": "a calculated one from the Materials Project"}, "values": {"sites": {"Nb": {"Vzz_1e21_V_per_m2": -12.1, "asymmetry": 0.61, "Vzz_axis": "at 36° to its shortest bond (to O)", "isotope": "93Nb", "quadrupole_coupling_size_MHz": 93.5, "highest_NQR_line_MHz": 15.1}, "V": {"Vzz_1e21_V_per_m2": -7.59, "asymmetry": 0.5, "isotope": "51V", "quadrupole_coupling_size_MHz": 9.54, "highest_NQR_line_MHz": 1.99}, "O1": {"Vzz_1e21_V_per_m2": -3.57, "asymmetry": 0.21, "isotope": "17O", "quadrupole_coupling_size_MHz": 2.21, "highest_NQR_line_MHz": 0.657}, "O2": {"Vzz_1e21_V_per_m2": 3.08, "asymmetry": 0.39, "isotope": "17O", "quadrupole_coupling_size_MHz": 1.9, "highest_NQR_line_MHz": 0.555}}}, "ground_state": {"method": "r²SCAN+U", "program": "dft", "energy_above_hull_meV_per_atom": 78, "magnetic_order": "antiferromagnetic"}, "notes_on_the_results": {"notes": ["By Löwdin's projections, Nb's d orbitals hold 2.98 electrons, and dxy + dx²−y² − (dxz + dyz)/2 − dz² is −0.14, with z along the axis of Vzz. These counts move charge from anions to cations, so they compare only between sites with like neighbours, and to about 0.03 electron. A positive imbalance makes Vzz more positive, but uneven p orbitals, which aren't counted, often outweigh it.", "The remaining notes are on the crystal's structure and ground state.", "The crystal lies 78 meV per atom above another structure of this formula, one from OQMD in space group C2/m.", "The electrons with a U may settle in several states, and this is the lowest that a search found in this cell."]}, "run_times": {"this_property": ["r²SCAN+U single point with electric field gradients (24 atoms, 180 k-points, spin-polarised): 44 s on 16 vCPUs (AMD EPYC).", "r²SCAN+U single point (24 atoms, 180 k-points, spin-polarised): 67 s on 16 vCPUs (AMD EPYC).", "Together these used 30 vCPU-minutes."]}}